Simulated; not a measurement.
{"property": "how strain changes a point defect's energies", "host": "B20 CoSi", "formula": "CoSi", "defect": "Pd on a site of Co", "symbol": "Pd_Co", "method": "Plane-wave PAW DFT, in a supercell of 128 sites with 4×4×4 k-points, Methfessel–Paxton smearing of 0.2 eV and the defect's own symmetry, at 0 K and without vibrations, dispersion or spin–orbit coupling. It started on that site and was rattled and relaxed, and no other site was searched. PBEsol relaxed the atoms to 0.005 eV/Å without strain, and to 0.01 at each strain of the series. r²SCAN and RPBE each moved the atoms again, without strain. Each method has its own lattice and elastic constants, and its cutoff's middle is 390 eV in PBEsol, 570 eV in r²SCAN and 390 eV in RPBE. Each relaxed cell was searched for lower electronic states of that symmetry. A strained one starts from the unstrained structure and magnetic order, so another form may come lower under strain. Dipoles come from the stress less the perfect supercell's, averaged over the defect's own symmetry.", "known_error": "On about 4×4×4 k-points the main method (PBEsol, or RPBE in Fe, Co and Ni) missed 63 measured volumes of solutes and vacancies in elemental metals by just over 25% of their mean size on average, with every clear sign right, which narrowly fails a mark that was set beforehand. It was worst in iron and for both vacancies that were checked, whose contractions came out about twice the measured ones. No compound was checked. The series' departures from straight lines depend on the k-mesh, and are unsure.", "definitions": "Strain and stress are positive in tension. The conventional cell's a lies along x and its b in the plane of x and y, and tensors are listed as xx, yy, zz, yz, xz and xy. The elastic dipole is minus the formation energy's slope in the strain, with the atoms' chemical potentials fixed. The relaxation volume is that energy's slope in the pressure, where 1 Å³ is 6.24 meV/GPa. It's the crystal's change of volume at a fixed number of sites. An atom's listed neighbours are only its nearest, and may leave out bonds that are over about a tenth longer. Under biaxial strain the crystal is a film on the named plane with a free face, and under uniaxial stress a bar along the named direction with free sides, both by linear elasticity.", "notes": [], "host_crystal": {"space_group": "P2_13", "a_b_c_Å": {"PBEsol": [4.385, 4.385, 4.385], "r²SCAN": [4.382, 4.382, 4.382], "RPBE": [4.458, 4.458, 4.458]}, "volume_per_atom_Å3": {"PBEsol": 10.54, "r²SCAN": 10.52, "RPBE": 11.08}, "bulk_modulus_GPa": {"PBEsol": 241, "r²SCAN": 246, "RPBE": 208}, "elastic_constants_in_PBEsol_GPa": {"C11": 406, "C12": 159, "C44": 131}}, "structure_in_PBEsol": {"point_group_within_0.04_Å": "3", "in_words": "One Pd has 7 Si at 2.39 to 2.49 Å, and lies on a site of Co, which in the perfect crystal has 7 neighbours at a mean 2.35 Å.", "nearest_atoms_Å": ["Pd 0.00 0.00 0.00", "Si -1.38 -1.38 -1.38", "Si 0.06 0.88 -2.25", "Si 0.88 -2.25 0.06", "Si -2.25 0.06 0.88", "Si 2.32 0.04 0.91", "Si 0.04 0.91 2.32", "Si 0.91 2.32 0.04"]}, "Bader_charges_and_volumes_in_PBEsol": "Pd -0.97 e and 14.9 Å³; the perfect host's Co -0.54 e and 11.1 Å³; the perfect host's Si +0.54 e and 10.0 Å³", "elastic_dipole_eV": {"PBEsol": [9.1, 9.1, 9.1, 0.8, 0.8, 0.8], "r²SCAN": [9.7, 9.7, 9.7, 0.9, 0.9, 0.9], "RPBE": [8.3, 8.3, 8.3, 0.8, 0.8, 0.8]}, "relaxation_volume_Å3": {"PBEsol": 6.0, "r²SCAN": 6.3, "RPBE": 6.4}, "slopes_of_the_formation_energy": {"meV_per_%_of_biaxial_strain": {"(0 0 1)": {"PBEsol": -111, "r²SCAN": -120, "RPBE": -100}}, "meV_per_%_of_strain_under_uniaxial_stress": {"[1 0 0]": {"PBEsol": -40, "r²SCAN": -43, "RPBE": -36}}}, "agreement_of_the_methods": "Each of the defect's volumes and slopes has 3 methods. Of the 3 that aren't close to zero, they agree on every sign, and their range is a median 16% of the largest size.", "series_in_PBEsol": {"hydrostatic_pressure": {"volume_change_%": [-1.5, 0.0, 1.5], "pressure_GPa": [3.76, 0.0, -3.48], "defect": {"change_in_formation_energy_meV": [140, 0, -134], "mean_distance_from_Pd_to_its_7_nearest_Si_Å": [2.432, 2.444, 2.457]}}, "biaxial_strain_on_(0 0 1)": {"strain_%": [-2.0, -1.0, 0.0, 1.0, 2.0], "stress_GPa": [-9.63, -4.6, 0.0, 4.21, 8.05], "volume_change_per_unit_strain": 1.22, "defect": {"change_in_formation_energy_meV": [239, 115, 0, -107, -206], "mean_distance_from_Pd_to_its_7_nearest_Si_Å": [2.424, 2.434, 2.444, 2.455, 2.466]}}, "uniaxial_stress_along_[1 0 0]": {"strain_%": [-1.0, 0.0, 1.0], "stress_GPa": [-3.31, 0.0, 3.02], "volume_change_per_unit_strain": 0.44, "defect": {"change_in_formation_energy_meV": [41, 0, -39], "mean_distance_from_Pd_to_its_7_nearest_Si_Å": [2.441, 2.444, 2.448]}}}, "run_times": ["PBEsol relaxation, in the DFT code (128 atoms): 34 s on 32 vCPUs (Intel Xeon).", "PBEsol relaxation and search for lower states of the perfect supercell, in the DFT code (128 atoms): 75 s on 32 vCPUs (AMD EPYC).", "PBEsol relaxation and search for lower states, in the DFT code (128 atoms): 191 s on 32 vCPUs (AMD EPYC).", "PBEsol relaxations and searches for lower states under strain of the perfect supercell, in the DFT code, 3 runs (128 atoms): 165 to 366 s each on 32 vCPUs (AMD EPYC).", "PBEsol relaxations and searches for lower states under strain, in the DFT code, 3 runs (128 atoms): 500 to 1,293 s each on 32 vCPUs (AMD EPYC, Intel Xeon).", "r²SCAN relaxation and search for lower states of the perfect supercell, in the DFT code (128 atoms): 139 s on 32 vCPUs (AMD EPYC).", "r²SCAN relaxation and search for lower states, in the DFT code (128 atoms): 490 s on 32 vCPUs (AMD EPYC).", "RPBE relaxation and search for lower states of the perfect supercell, in the DFT code (128 atoms): 73 s on 32 vCPUs (AMD EPYC).", "RPBE relaxation and search for lower states, in the DFT code (128 atoms): 176 s on 32 vCPUs (AMD EPYC)."]}